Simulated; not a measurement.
{"material": "amorphous Zr₆₆Sc₂₂Al₆Nb₆ oxide", "nominal_atomic_percent": {"Al": 2.08, "Nb": 2.08, "O": 65.4, "Sc": 7.61, "Zr": 22.84}, "how_its_cells_were_made": "The learned potential PET-MAD-S 1.6 cooled 6 melts of about 101 atoms (starting temperature 3400 to 3700 K) at 77 to 230 K/ps, with its pressure corrected to DFT's, to 45% of their starting temperature, and then to 300 K in a few ps. VASP, in r²SCAN+rVV10 without spin, then relaxed each glass's atoms and volume at 0 K. Springs kept the hot anions from pairing. So fast a quench leaves more disorder than a real glass has, and the composition may really crystallise or unmix.", "cell": "Number 5 of 6. One cell's values scatter about the glass's.", "atoms_in_the_cell": {"Al": 2, "Nb": 2, "O": 66, "Sc": 8, "Zr": 23}, "structure": {"method": "A learned potential's quench, last relaxed in r²SCAN+rVV10 by our DFT code.", "cubic_cell_side_angstrom": 10.65, "positions_angstrom": {"Al": [[7.42, 4.29, 3.55], [0.45, 3.14, 6.25]], "Nb": [[4.25, 8.47, 8.68], [2.27, 7.51, 3.68]], "O": [[8.88, 5.32, 3.67], [1.94, 2.31, 5.53], [4.39, 7.32, 7.15], [5.7, 7.71, 9.64], [4.93, 3.47, 0.1], [4.48, 3.27, 3.9], [8.96, 7.29, 9.34], [8.77, 9.45, 0.36], [9.67, 4.28, 9.31], [3.63, 0.52, 6.7], [9.12, 8.09, 2.51], [7.33, 6.93, 7.23], [2.84, 2.68, 8.68], [2.35, 8.17, 8.12], [7.14, 7.03, 1.07], [1.08, 10.43, 6.83], [8.76, 10.62, 3.16], [6.46, 4.42, 7.8], [7.59, 2.52, 4.19], [8.61, 7.66, 4.9], [4.02, 10.34, 9.01], [6.11, 10.39, 5.26], [0.44, 0.34, 4.23], [0.37, 4.4, 4.9], [1.81, 6.22, 2.18], [2.9, 1.32, 0.53], [1.16, 6.07, 9.14], [1.85, 4.17, 0.3], [0.14, 2.37, 10.44], [0.59, 7.97, 0.15], [7.47, 3.67, 1.87], [5.46, 1.78, 8.97], [6.32, 9.41, 7.79], [9.64, 2.23, 5.71], [6.2, 5.52, 2.98], [0.41, 2.1, 7.84], [4.08, 9.94, 1.26], [1.4, 4.43, 7.12], [5.99, 7.59, 4.95], [3.29, 8.13, 10.43], [9.48, 9.84, 8.61], [2.91, 8.83, 5.02], [7.45, 4.74, 10.23], [4.07, 4.67, 6.61], [6.29, 10.03, 10.64], [0.35, 7.05, 4.16], [0.22, 7.12, 6.98], [1.37, 8.96, 2.81], [2.66, 6.07, 5.04], [10.18, 3.02, 2.31], [9.88, 5.38, 1.16], [9.03, 4.58, 6.83], [5.97, 1.22, 2.02], [5.71, 2.28, 6.09], [3.54, 5.46, 9.04], [7.76, 1.32, 7.41], [3.96, 7.79, 2.82], [6.34, 9.0, 2.64], [6.86, 4.69, 5.22], [0.56, 0.42, 1.39], [1.95, 3.64, 2.97], [1.25, 10.25, 9.6], [3.89, 0.42, 3.9], [8.44, 1.44, 0.48], [4.39, 6.16, 0.87], [9.07, 9.88, 5.71]], "Sc": [[2.09, 9.73, 0.89], [9.77, 6.09, 5.56], [7.5, 8.89, 9.37], [9.71, 0.53, 7.01], [7.37, 7.14, 3.28], [9.59, 1.66, 3.76], [7.35, 8.78, 6.03], [4.83, 9.15, 4.16]], "Zr": [[7.68, 3.04, 6.29], [10.06, 0.36, 10.41], [4.86, 1.03, 0.24], [2.23, 0.78, 8.2], [6.03, 4.97, 1.02], [8.18, 5.47, 8.49], [0.24, 4.99, 2.96], [5.13, 8.16, 1.05], [5.53, 1.63, 4.1], [0.35, 8.22, 8.66], [7.47, 10.5, 1.66], [4.6, 3.71, 8.71], [2.46, 6.2, 7.29], [2.43, 6.18, 0.18], [5.66, 0.65, 7.31], [1.5, 2.42, 1.39], [2.25, 0.2, 5.12], [9.36, 7.28, 0.74], [10.02, 9.08, 4.01], [8.96, 3.5, 0.5], [0.99, 3.86, 9.08], [2.89, 3.96, 4.84], [5.76, 5.93, 6.29]]}}, "density": {"method": "The volume that VASP's r²SCAN+rVV10 gave after the learned potential's quench.", "known_error": "It was 4% from the measured density (root mean square) in 45 oxide glasses and dense films.", "g_per_cm3": 5.16}, "thermal_conductivity": {"method": "Calculated by the harmonic theory of Allen and Feldman, in r²SCAN+rVV10 without spin, by our plane-wave PAW DFT code. That relaxed the cell's atoms again at its volume, to 0.003 eV/Å, and found its force constants by perturbation theory, at 500 eV and Γ. They were interpolated to 4×4×4 wavevectors, with the long-ranged forces of the Born charges. A mode's diffusivity sums its couplings to the others by the heat flux, and we gave that sum's delta function a Gaussian's standard deviation of 1.2 meV, which is four spacings of the lower half of the modes. The modes have Bose–Einstein statistics, and the structure is frozen at every temperature. Anharmonicity, the long free paths of sound waves, any electrons' heat and a film's interfaces are left out.", "known_error": "It usually reads low, and it failed its check on films. For about 55 bulk oxide glasses at room temperature, it gave a median 0.8 of the measured value, and 0.65 to 1.1 for eight in ten. About a quarter of those were measured as diffusivities, which we multiplied by our own heat capacities. For 19 oxide and nitride films the median was 0.8 too, but that range was 0.5 to 1.6, and it predicted the changes between one laboratory's films no better than assuming none. In–Zn and In–Ga–Zn oxides read 0.45 to 0.75, and no oxide of Hf or Zr could be checked. Other temperatures are nearly unchecked, and the cold values can be much lower still, as Si₃N₄'s was at 100 K.", "at_300_k_w_per_m_k": 1.11, "along_x_y_and_z_at_300_k_w_per_m_k": [1.13, 1.09, 1.12], "by_temperature_w_per_m_k": {"100 K": 0.512, "150 K": 0.75, "200 K": 0.919, "250 K": 1.03, "300 K": 1.11, "400 K": 1.21, "500 K": 1.27, "600 K": 1.3}}, "dielectric_response": {"method": "Perturbation theory in r²SCAN+rVV10 by our DFT code, on a shifted 2×2×2 mesh, with the ions' part from the harmonic modes at Γ. One soft mode can dominate that part in a cell.", "known_error": "These weren't themselves checked against measurements. In 356 oxide cells both constants were a median 2% above those of a method in VASP, whose static constant erred by about 25% against measured oxides. That one was 1.6 to 1.8 times too high for five of nine films with much La or Zr, and only 0.4 to 0.6 of the four highest measured constants, those of Nb₂O₅, SrTa₂O₆, LaLuO₃ and a bismuth borate.", "electronic_dielectric_constant": 4.72, "static_dielectric_constant": 24.4, "mean_born_charges_e": {"Al": 3.22, "Nb": 6.09, "O": -2.57, "Sc": 3.94, "Zr": 5.19}}, "notes_on_the_results": {"remarks": ["1 of the 6 melts showed Bragg peaks at first, and ended amorphous only when cooled again, faster."]}, "run_times": ["r²SCAN+rVV10 relaxation, perturbation theory with a field and Allen–Feldman sums in our DFT code (101 atoms): 502 s on 16 vCPUs (AMD EPYC)."]}